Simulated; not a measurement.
{"material": "amorphous SiO₂/largely crystalline HfO₂ with an oxide layer of 50% Al and 50% Ca, at 3.6×10¹⁴ cations/cm²", "family": "thinner and thicker dipole layers between amorphous silica and largely crystalline hafnia", "design": {"dopant": "Al", "codopant": "Ca", "share": 50, "cations": 4}, "added_cations_1e14_per_cm2": {"Al": 1.81, "Ca": 1.81}, "method": "Learned potentials made this structure. NEP89 quenched the two films, and PET-MAD relaxed them, and then, with every mass set to 25 u, melted the middle of the stack at 5000 K, held it at 3200 K for 4.5 ps, cooled it to 1400 K in 9 ps and then to 100 K, and relaxed it. r²SCAN at 500 eV (PAW, Γ point, dipole correction) then relaxed it for up to 12 steps, towards 0.12 eV/Å. Atoms tagged 0 stayed where the potentials put them, and those tagged 2 moved as one body. The undoped stacks' and crystalline oxides' values were calculated beforehand in the DFT code, with the same PAW files. A threshold shift is the vacuum step of a blank, which is the same stack with a layer of HfO₂, less this stack's. The blank's layer has as many cations as this one. What HSE06 adds to the blank is taken from a blank with eight. No cell was tested for whether bonds still join the silica to the hafnia.", "check_against_measurements": "At this dose the method failed its check. With La, Al and Y, mean shifts from the blank were 0.165 V off, where predicting no shift gives 0.166, though the three came out in the measured order. From the stack with no layer, which wasn't the check's zero, they were 0.05 V off. The measured values were interpolated or scaled from other doses, and the other elements and quantities are unchecked at this one. Measured with Al alone, in other stacks: +40 mV for each 10¹⁴/cm² (Suarez-Segovia et al., IEEE Electron Device Letters), and +0.12 V for 0.56 nm of its oxide (Zheng et al., IEEE Transactions on Electron Devices, 2022). No measured shift was compared for Ca.", "limits": "There is no silicon channel, gate metal or fixed charge, and the layer was put at the interface by hand. The potentials have no explicit long-range electrostatics. PET-MAD's energies favour large dipoles more than r²SCAN's do, so it probably exaggerates differences between layers. The slab's free faces can set its gap. The melt's height is fixed by an assumed volume for each oxide, which the added thickness mostly repeats.", "note": "This is one small glass. Its step scatters from glass to glass by 0.6 to 1.2 V, depending on the layer, so only the mean of many is a prediction. A state's shares are as the DFT code divides it among the atoms, and another division would give other shares.", "zero_of_the_shifts": "The blank only adds HfO₂ to HfO₂, which should shift nothing, yet its vacuum step lies 0.21 ± 0.05 V from that of the stack with no layer, for an unknown cause. So the zero of these shifts is unsure by about that much, and those from the blank were mostly more negative than the measured ones.", "threshold_shift_of_all_cells_V": {"mean": -0.305, "standard_error": 0.076, "cells": 128, "mean_from_the_stack_with_no_layer": -0.091}, "r2SCAN": {"vacuum_step_hafnia_less_silica_eV": 0.642, "slab_gap_eV": 4.075, "highest_filled_state_shares": {"O": 0.95, "Si": 0.0, "Hf": 0.05, "Al": 0.0, "Ca": 0.0}, "lowest_empty_state_shares": {"O": 0.67, "Si": 0.27, "Hf": 0.03, "Al": 0.01, "Ca": 0.02}, "threshold_shift_V": -1.565, "largest_force_left_eV_per_angstrom": 0.022, "dopants": {"Al": {"effective_coordination_number": 3.87, "oxygen_bond_angstrom": 1.756, "share_of_its_oxygens_on_Si": 0.62, "share_of_its_oxygens_on_Hf": 0.62}, "Ca": {"effective_coordination_number": 4.94, "oxygen_bond_angstrom": 2.362, "share_of_its_oxygens_on_Si": 0.09, "share_of_its_oxygens_on_Hf": 1.0}}, "Si_O_Si_bridges": 42, "oxygens_on_one_Si": 12, "O_O_bonds": 0}, "structure_from_the_learned_potentials": {"cell_angstrom": [10.5, 10.5, 28.0], "elements": "O O Si Si Si O O O Si O O Si O O Si O Si O Si Si O O O O O Si O Si O O O O Si O Si Si O O Si O O O O Si O O O O O O Si O O Si O O O O O O Si O Si O Si Si O O O Si Si O O O O O O O Hf O O Hf O Hf O Hf Hf O Hf O Hf Hf O O Hf O O O Hf O O O O O O Hf O O Hf O O Hf O O Hf O Hf O Hf O Hf Hf Hf O Hf O Hf O O O Hf O O O O O O O O O Hf O O Hf O O Al Ca Al O O O Ca", "tags": "111000111001100110111010000111100000001000100111101011110011111010111000221111211121221112211211222122211221112111112111122122111212121122111112111111111", "positions_angstrom": [[4.577, 0.413, 10.927], [10.478, 1.153, 9.703], [1.385, 9.161, 11.518], [5.177, 0.056, 7.014], [10.236, 8.836, 7.399], [8.065, 0.122, 8.713], [4.838, 2.962, 10.232], [2.371, 1.946, 10.649], [6.656, 7.975, 12.014], [1.141, 4.42, 7.793], [4.697, 5.555, 5.833], [9.598, 0.19, 12.533], [8.846, 5.695, 16.491], [2.021, 5.082, 5.428], [1.091, 3.98, 6.227], [1.938, 9.872, 10.17], [4.823, 0.118, 15.624], [6.965, 6.523, 6.976], [9.382, 10.426, 9.671], [4.693, 4.473, 9.614], [0.97, 6.317, 9.444], [5.476, 10.496, 8.576], [8.747, 6.795, 9.43], [4.266, 1.364, 6.614], [8.49, 2.088, 6.984], [3.159, 6.142, 5.959], [2.283, 10.496, 5.643], [5.983, 0.034, 10.171], [2.616, 8.477, 12.278], [9.018, 1.724, 12.451], [4.843, 5.59, 10.766], [9.384, 10.019, 6.603], [2.674, 8.983, 6.157], [4.204, 9.258, 6.734], [2.622, 1.268, 6.627], [8.585, 3.684, 6.64], [8.774, 4.814, 7.82], [2.877, 6.382, 7.546], [1.603, 0.875, 9.67], [6.706, 0.15, 6.407], [2.934, 7.616, 5.275], [1.292, 8.655, 6.988], [0.716, 10.433, 12.341], [8.154, 0.487, 7.134], [1.854, 2.555, 6.048], [8.981, 10.017, 11.166], [3.074, 4.534, 9.401], [1.788, 5.796, 12.04], [7.844, 3.824, 11.244], [9.471, 7.399, 7.207], [7.555, 2.317, 11.868], [7.084, 4.106, 6.049], [7.194, 6.471, 11.627], [8.882, 8.433, 14.289], [6.51, 9.08, 10.77], [5.569, 4.796, 15.27], [10.009, 3.853, 5.794], [5.543, 4.683, 8.196], [5.245, 1.728, 15.586], [0.255, 7.999, 11.2], [10.161, 6.781, 10.271], [9.713, 5.734, 11.526], [3.976, 1.894, 11.135], [2.164, 1.002, 8.186], [8.148, 5.222, 12.051], [2.068, 5.464, 8.609], [9.275, 9.997, 13.926], [6.982, 1.259, 10.738], [6.528, 2.543, 13.068], [8.352, 6.4, 7.839], [6.032, 5.204, 6.723], [10.206, 9.215, 8.98], [9.358, 3.317, 21.081], [1.852, 10.178, 20.462], [9.92, 1.953, 19.114], [10.381, 3.272, 16.813], [8.568, 8.337, 15.864], [3.818, 2.269, 12.684], [3.294, 8.578, 20.91], [7.331, 0.899, 18.448], [7.588, 3.913, 18.685], [9.069, 6.901, 18.141], [9.936, 8.662, 22.725], [5.838, 3.577, 19.833], [1.883, 1.583, 22.387], [3.064, 1.542, 20.724], [5.012, 3.132, 14.202], [4.962, 5.68, 19.87], [3.669, 6.243, 12.286], [4.112, 3.36, 20.876], [8.669, 1.399, 20.876], [5.301, 7.388, 18.608], [1.678, 5.848, 16.347], [6.793, 4.734, 21.621], [5.918, 0.087, 19.86], [2.364, 4.922, 18.838], [9.749, 7.012, 20.84], [7.195, 7.725, 22.652], [5.92, 6.598, 21.7], [3.76, 0.26, 16.848], [9.863, 10.153, 20.585], [1.487, 3.534, 20.587], [1.964, 8.63, 22.54], [6.777, 2.081, 20.724], [5.113, 7.861, 12.534], [0.609, 6.904, 22.3], [1.706, 6.793, 20.602], [2.218, 2.072, 18.572], [6.755, 4.747, 16.908], [4.061, 6.578, 17.146], [1.875, 5.009, 22.61], [3.838, 2.217, 17.342], [3.749, 4.676, 13.449], [7.574, 8.34, 13.28], [8.646, 2.146, 17.544], [4.727, 1.633, 19.178], [8.702, 5.221, 20.842], [3.274, 3.425, 15.731], [0.766, 3.578, 18.648], [8.353, 4.948, 13.604], [2.059, 6.739, 18.096], [3.006, 5.154, 20.901], [0.494, 3.366, 22.281], [9.235, 0.426, 16.807], [8.365, 8.521, 21.247], [9.878, 1.401, 22.569], [7.639, 9.688, 17.119], [9.912, 5.202, 19.055], [0.365, 7.78, 17.95], [7.362, 10.315, 21.245], [3.442, 5.51, 15.559], [9.899, 5.192, 22.622], [10.054, 7.4, 13.851], [5.379, 8.369, 20.463], [7.464, 6.82, 20.14], [3.288, 8.145, 18.949], [3.924, 6.745, 21.962], [4.29, 0.002, 21.148], [5.909, 9.295, 18.262], [7.879, 3.255, 15.958], [9.497, 4.366, 15.289], [5.196, 3.749, 17.81], [8.539, 8.764, 18.736], [0.67, 10.251, 22.175], [6.864, 6.64, 17.582], [0.494, 4.623, 13.965], [0.33, 6.101, 13.013], [0.28, 10.084, 18.558], [3.847, 8.666, 13.553], [4.037, 10.152, 14.294], [3.454, 7.101, 14.258], [6.197, 9.82, 15.726], [1.876, 3.464, 12.707]]}, "structure_after_r2SCAN": {"cell_angstrom": [10.5, 10.5, 28.0], "elements": "O O Si Si Si O O O Si O O Si O O Si O Si O Si Si O O O O O Si O Si O O O O Si O Si Si O O Si O O O O Si O O O O O O Si O O Si O O O O O O Si O Si O Si Si O O O Si Si O O O O O O O Hf O O Hf O Hf O Hf Hf O Hf O Hf Hf O O Hf O O O Hf O O O O O O Hf O O Hf O O Hf O O Hf O Hf O Hf O Hf Hf Hf O Hf O Hf O O O Hf O O O O O O O O O Hf O O Hf O O Al Ca Al O O O Ca", "tags": "111000111001100110111010000111100000001000100111101011110011111010111000221111211121221112211211222122211221112111112111122122111212121122111112111111111", "positions_angstrom": [[4.591, 0.49, 10.935], [10.472, 1.167, 9.674], [1.339, 9.175, 11.507], [5.177, 0.056, 7.014], [10.236, 8.836, 7.399], [8.065, 0.122, 8.713], [4.852, 3.037, 10.286], [2.382, 1.96, 10.639], [6.599, 8.008, 11.929], [1.141, 4.42, 7.793], [4.697, 5.555, 5.833], [9.56, 0.199, 12.514], [8.54, 5.731, 16.336], [2.021, 5.082, 5.428], [1.091, 3.98, 6.227], [1.905, 9.894, 10.172], [4.579, 0.228, 15.519], [6.965, 6.523, 6.976], [9.386, 10.437, 9.659], [4.673, 4.513, 9.61], [0.986, 6.302, 9.483], [5.476, 10.496, 8.576], [8.76, 6.79, 9.414], [4.266, 1.364, 6.614], [8.49, 2.088, 6.984], [3.159, 6.142, 5.959], [2.283, 10.496, 5.643], [5.972, 0.086, 10.162], [2.575, 8.472, 12.226], [9.012, 1.742, 12.398], [4.752, 5.714, 10.667], [9.384, 10.019, 6.603], [2.674, 8.983, 6.157], [4.204, 9.258, 6.734], [2.622, 1.268, 6.627], [8.585, 3.684, 6.64], [8.774, 4.814, 7.82], [2.877, 6.382, 7.546], [1.603, 0.907, 9.68], [6.706, 0.15, 6.407], [2.934, 7.616, 5.275], [1.292, 8.655, 6.988], [0.676, 10.428, 12.355], [8.154, 0.487, 7.134], [1.854, 2.555, 6.048], [8.968, 10.022, 11.146], [3.068, 4.491, 9.343], [1.701, 5.805, 12.231], [7.829, 3.851, 11.131], [9.471, 7.399, 7.207], [7.572, 2.351, 11.786], [7.084, 4.106, 6.049], [7.122, 6.525, 11.466], [8.753, 8.445, 14.271], [6.513, 9.134, 10.713], [5.452, 4.917, 15.24], [10.009, 3.853, 5.794], [5.543, 4.683, 8.196], [5.059, 1.817, 15.522], [0.214, 8.019, 11.186], [10.155, 6.776, 10.29], [9.639, 5.767, 11.537], [3.958, 1.965, 11.163], [2.164, 1.002, 8.186], [8.043, 5.27, 11.932], [2.068, 5.464, 8.609], [9.182, 9.999, 13.894], [6.995, 1.305, 10.664], [6.567, 2.55, 13.006], [8.352, 6.4, 7.839], [6.032, 5.204, 6.723], [10.206, 9.215, 8.98], [8.975, 3.46, 20.99], [1.47, 10.32, 20.372], [9.596, 2.084, 19.045], [10.037, 3.36, 16.732], [8.378, 8.387, 15.844], [3.844, 2.321, 12.716], [2.912, 8.72, 20.82], [7.058, 0.977, 18.425], [7.252, 3.99, 18.654], [8.879, 7.048, 17.892], [9.554, 8.804, 22.635], [5.458, 3.709, 19.774], [1.5, 1.725, 22.296], [2.681, 1.684, 20.634], [5.113, 3.233, 14.144], [4.594, 5.798, 19.79], [3.58, 6.312, 12.228], [3.729, 3.502, 20.786], [8.287, 1.541, 20.786], [5.076, 7.506, 18.583], [1.59, 6.02, 16.083], [6.411, 4.876, 21.531], [5.544, 0.221, 19.788], [1.979, 5.083, 18.703], [9.366, 7.154, 20.749], [6.813, 7.867, 22.561], [5.537, 6.74, 21.61], [3.474, 0.394, 16.702], [9.48, 10.295, 20.495], [1.105, 3.676, 20.497], [1.581, 8.772, 22.45], [6.377, 2.204, 20.662], [5.052, 7.938, 12.41], [0.226, 7.046, 22.21], [1.324, 6.936, 20.511], [1.891, 2.254, 18.417], [6.516, 4.88, 16.929], [3.91, 6.676, 17.085], [1.493, 5.151, 22.519], [3.529, 2.343, 17.227], [3.862, 4.758, 13.343], [7.48, 8.332, 13.232], [8.329, 2.221, 17.485], [4.377, 1.764, 19.057], [8.32, 5.364, 20.751], [3.051, 3.514, 15.484], [0.402, 3.725, 18.569], [8.04, 5.004, 13.494], [1.872, 6.868, 17.868], [2.624, 5.296, 20.811], [0.112, 3.508, 22.191], [8.912, 0.534, 16.701], [7.983, 8.663, 21.156], [9.496, 1.543, 22.478], [7.351, 9.775, 17.059], [9.533, 5.349, 18.913], [0.17, 7.897, 17.735], [6.98, 10.457, 21.154], [3.417, 5.632, 15.464], [9.516, 5.334, 22.531], [9.912, 7.387, 13.874], [4.997, 8.512, 20.373], [7.017, 6.993, 20.079], [2.999, 8.258, 18.849], [3.542, 6.887, 21.872], [3.908, 0.144, 21.058], [5.635, 9.418, 18.193], [7.495, 3.292, 15.897], [9.106, 4.345, 15.169], [4.847, 3.901, 17.71], [8.307, 8.841, 18.609], [0.288, 10.393, 22.084], [6.651, 6.784, 17.519], [0.163, 4.535, 13.941], [0.197, 6.061, 13.082], [-0.047, 10.163, 18.493], [3.832, 8.747, 13.458], [3.835, 10.269, 14.161], [3.504, 7.194, 14.199], [5.924, 9.873, 15.635], [1.948, 3.415, 13.35]]}, "run_times": ["melt and quench of 2 cells with the learned potential PET-MAD, 64 runs (153 atoms): 3,004 to 7,152 s each on 4 vCPUs (AMD EPYC).", "r²SCAN relaxation, 128 runs (153 atoms): 80 to 699 s each on 16 vCPUs (AMD EPYC, Intel Xeon).", "HSE06 single point, 4 runs (153 atoms): 375 to 753 s each on 16 vCPUs (AMD EPYC, Intel Xeon)."]}